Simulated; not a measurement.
{"material": "amorphous SiO₂/largely crystalline HfO₂ with an oxide layer of 75% Nb and 25% Li", "family": "dipole layers between amorphous silica and largely crystalline hafnia", "design": {"dopant": "Li", "codopant": "Nb", "share": 75}, "added_cations_1e14_per_cm2": {"Li": 1.81, "Nb": 5.44}, "method": "Learned potentials made this structure. NEP89 quenched the two films, and PET-MAD relaxed them, and then, with every mass set to 25 u, melted the middle of the stack at 5000 K, held it at 3200 K for 4.5 ps, cooled it to 1400 K in 9 ps and then to 100 K, and relaxed it. r²SCAN at 500 eV (PAW, Γ point, dipole correction) then relaxed it for up to 12 steps, towards 0.12 eV/Å. Atoms tagged 0 stayed where the potentials put them, and those tagged 2 moved as one body. The undoped stacks' and crystalline oxides' values were calculated beforehand in the DFT code, with the same PAW files. A threshold shift is the vacuum step of a blank, which is the same stack with a layer of HfO₂, less this stack's.", "check_against_measurements": "This method missed its check: for six elements, differences between mean shifts were 0.32 V off, where 0.25 was allowed and predicting no change gives 0.44. That supports a large change's direction, and not its size. The other quantities are unchecked. No measured shift was compared for Li. No measured shift was compared for Nb.", "limits": "There is no silicon channel, gate metal or fixed charge, and the layer was put at the interface by hand. The potentials have no explicit long-range electrostatics. PET-MAD's energies favour large dipoles more than r²SCAN's do, so it probably exaggerates differences between layers. The slab's free faces can set its gap. The melt's height is fixed by an assumed volume for each oxide, which the added thickness mostly repeats.", "note": "This is one small glass. Its step scatters from glass to glass by 0.6 to 1.2 V, depending on the layer, so only the mean of many is a prediction. A state's shares are as the DFT code divides it among the atoms, and another division would give other shares.", "zero_of_the_shifts": "The blank only adds HfO₂ to HfO₂, which should shift nothing, yet its vacuum step lies 0.26 ± 0.05 V from that of the stack with no layer, for an unknown cause. So the zero of these shifts is unsure by about that much, and those from the blank were mostly more negative than the measured ones.", "threshold_shift_of_all_cells_V": {"mean": -0.38, "standard_error": 0.066, "cells": 128, "mean_from_the_stack_with_no_layer": -0.116}, "r2SCAN": {"vacuum_step_hafnia_less_silica_eV": -1.832, "slab_gap_eV": 3.479, "highest_filled_state_shares": {"O": 0.94, "Si": 0.0, "Hf": 0.04, "Nb": 0.01, "Li": 0.0}, "lowest_empty_state_shares": {"O": 0.32, "Si": 0.0, "Hf": 0.05, "Nb": 0.62, "Li": 0.0}, "threshold_shift_V": 0.239, "largest_force_left_eV_per_angstrom": 0.096, "dopants": {"Li": {"effective_coordination_number": 3.11, "oxygen_bond_angstrom": 1.942, "share_of_its_oxygens_on_Si": 0.33, "share_of_its_oxygens_on_Hf": 0.17}, "Nb": {"effective_coordination_number": 4.37, "oxygen_bond_angstrom": 1.906, "share_of_its_oxygens_on_Si": 0.36, "share_of_its_oxygens_on_Hf": 0.48}}, "Si_O_Si_bridges": 43, "oxygens_on_one_Si": 10, "O_O_bonds": 0}, "structure_from_the_learned_potentials": {"cell_angstrom": [10.5, 10.5, 29.0], "elements": "O O O Si O Si O Si O O O Si Si O Si O Si O O Si O O O Si Si O O O Si Si O Si O Si O Si O Si O Si O O Si O Si O O O O Si O O O O O O O O O O Si O Si O Si O O O O O Si O O O O O Hf O Hf Hf Hf Hf O O O O Hf O O Hf O O Hf O O Hf O O Hf O O O Hf O O O O Hf O Hf Hf O O O Hf O Hf O Hf O Hf O O Hf O O O O O O O O O O Hf Hf O Hf O Hf O O Hf O O Nb O Nb O O O O Li O O O O Nb O O Nb O Nb O O Nb O Li", "tags": "000101100101110000010110110111000110101010011011010010101100001101010001111121112211212122222212221121112121221222111212111222212112112122122112111111111111111111111111", "positions_angstrom": [[5.747, 2.725, 7.639], [1.735, 3.892, 5.67], [0.318, 4.396, 7.817], [6.423, 2.9, 9.144], [6.294, 5.914, 7.499], [4.842, 4.596, 11.272], [1.252, 3.918, 10.223], [0.259, 4.372, 6.19], [9.318, 0.576, 5.409], [5.802, 4.318, 12.544], [5.131, 6.697, 5.403], [9.994, 8.913, 11.343], [0.462, 5.011, 9.301], [1.448, 3.23, 12.87], [8.843, 1.992, 6.069], [10.344, 5.91, 5.786], [7.461, 5.685, 8.601], [9.013, 8.357, 6.049], [1.593, 8.544, 7.773], [5.515, 7.929, 13.672], [6.5, 4.325, 5.448], [5.456, 8.686, 9.91], [9.151, 9.88, 13.591], [5.953, 2.95, 6.05], [1.485, 7.942, 9.245], [6.278, 7.899, 12.213], [3.918, 0.04, 8.636], [9.633, 5.403, 10.219], [9.661, 5.903, 11.803], [4.14, 8.93, 9.002], [9.634, 3.344, 5.579], [9.035, 6.769, 6.251], [1.346, 0.962, 8.441], [1.707, 4.335, 11.723], [8.438, 1.56, 12.223], [6.416, 5.857, 5.87], [0.168, 8.531, 9.925], [2.049, 9.017, 6.29], [7.178, 1.589, 9.847], [10.226, 0.905, 8.472], [7.216, 6.654, 9.902], [4.352, 7.884, 7.742], [3.193, 3.701, 6.398], [1.398, 6.334, 9.189], [5.984, 7.361, 10.694], [0.735, 9.336, 5.433], [2.878, 8.434, 9.928], [4.914, 6.144, 10.772], [9.304, 1.963, 7.638], [8.429, 0.934, 10.746], [8.743, 6.346, 7.823], [9.842, 10.011, 7.745], [0.761, 5.618, 12.142], [4.4, 3.028, 5.485], [8.656, 9.804, 10.965], [3.531, 5.275, 6.879], [5.255, 3.506, 10.119], [3.3, 4.495, 11.727], [7.236, 1.981, 5.734], [2.794, 10.474, 6.398], [9.833, 9.723, 6.145], [7.792, 6.409, 5.295], [1.051, 3.4, 14.42], [10.44, 2.236, 14.696], [3.943, 6.858, 6.506], [9.825, 1.252, 9.984], [7.516, 4.09, 8.918], [9.432, 7.521, 11.998], [2.828, 7.73, 5.692], [3.059, 2.506, 7.521], [2.815, 0.906, 7.75], [3.941, 8.379, 13.553], [2.026, 2.955, 20.049], [4.201, 3.141, 17.922], [7.541, 0.851, 15.275], [5.652, 3.621, 15.396], [0.402, 5.592, 23.274], [5.923, 8.75, 17.274], [9.776, 5.541, 16.144], [0.185, 0.724, 19.681], [2.153, 8.256, 22.17], [7.401, 5.592, 23.274], [0.626, 1.738, 17.989], [2.115, 0.323, 19.924], [7.402, 6.845, 21.691], [8.341, 9.26, 17.062], [9.151, 8.256, 22.173], [5.636, 2.475, 20.132], [7.399, 4.121, 21.887], [5.648, 3.005, 22.176], [0.4, 9.371, 21.887], [9.15, 4.444, 23.702], [7.402, 0.34, 23.28], [7.399, 1.594, 21.699], [3.61, 7.617, 18.146], [0.401, 0.339, 23.281], [5.656, 9.693, 23.702], [2.151, 4.442, 23.704], [0.336, 4.046, 19.267], [9.375, 2.682, 20.003], [7.404, 9.373, 21.883], [0.468, 9.267, 18.491], [7.265, 6.117, 19.762], [7.227, 3.583, 18.216], [5.646, 1.637, 23.653], [10.302, 4.173, 17.425], [2.149, 6.885, 23.642], [0.268, 7.22, 19.46], [5.651, 6.888, 23.644], [3.9, 5.592, 23.272], [6.886, 7.232, 16.196], [3.898, 4.119, 21.884], [9.149, 9.691, 23.705], [9.153, 1.635, 23.653], [2.794, 9.4, 18.579], [9.459, 5.504, 19.741], [10.147, 8.731, 16.498], [2.148, 1.632, 23.655], [7.48, 9.101, 18.88], [5.648, 4.447, 23.698], [3.76, 1.834, 19.54], [7.708, 6.979, 18.078], [6.103, 8.01, 20.007], [2.149, 3.002, 22.179], [0.401, 6.844, 21.689], [3.901, 6.845, 21.689], [2.154, 9.69, 23.7], [5.421, 5.377, 19.629], [9.153, 6.886, 23.646], [9.0, 8.098, 20.058], [0.122, 6.926, 17.426], [0.401, 1.592, 21.697], [8.949, 7.404, 15.42], [2.141, 8.017, 20.117], [9.149, 3.004, 22.178], [3.629, 6.378, 19.587], [3.898, 1.593, 21.697], [5.654, 8.256, 22.17], [5.472, 5.888, 16.977], [3.903, 0.34, 23.28], [3.906, 9.372, 21.886], [8.695, 0.192, 19.626], [7.46, 1.938, 19.445], [0.401, 4.119, 21.887], [0.512, 4.862, 14.783], [2.089, 9.164, 13.682], [6.774, 0.627, 18.084], [8.917, 1.08, 14.063], [2.185, 2.816, 15.467], [2.149, 0.32, 14.288], [0.848, 9.322, 12.212], [2.32, 10.396, 16.861], [8.49, 8.132, 13.637], [4.319, 0.12, 18.802], [6.37, 8.869, 14.741], [4.769, 0.706, 15.81], [5.944, 6.505, 14.371], [7.059, 4.525, 13.998], [8.517, 5.318, 12.788], [7.957, 3.042, 14.112], [6.236, 10.404, 16.31], [7.796, 5.213, 15.756], [1.232, 1.216, 16.242], [1.149, 8.338, 14.986], [1.742, 5.578, 19.383], [5.669, 4.09, 17.212], [10.253, 0.164, 15.837], [4.126, 2.389, 15.278]]}, "structure_after_r2SCAN": {"cell_angstrom": [10.5, 10.5, 29.0], "elements": "O O O Si O Si O Si O O O Si Si O Si O Si O O Si O O O Si Si O O O Si Si O Si O Si O Si O Si O Si O O Si O Si O O O O Si O O O O O O O O O O Si O Si O Si O O O O O Si O O O O O Hf O Hf Hf Hf Hf O O O O Hf O O Hf O O Hf O O Hf O O Hf O O O Hf O O O O Hf O Hf Hf O O O Hf O Hf O Hf O Hf O O Hf O O O O O O O O O O Hf Hf O Hf O Hf O O Hf O O Nb O Nb O O O O Li O O O O Nb O O Nb O Nb O O Nb O Li", "tags": "000101100101110000010110110111000110101010011011010010101100001101010001111121112211212122222212221121112121221222111212111222212112112122122112111111111111111111111111", "positions_angstrom": [[5.747, 2.725, 7.639], [1.735, 3.892, 5.67], [0.318, 4.396, 7.817], [6.415, 2.902, 9.131], [6.294, 5.914, 7.499], [4.785, 4.551, 11.234], [1.227, 3.853, 10.189], [0.259, 4.372, 6.19], [9.318, 0.576, 5.409], [5.724, 4.194, 12.502], [5.131, 6.697, 5.403], [9.841, 8.803, 11.208], [0.452, 4.978, 9.303], [1.449, 3.09, 12.785], [8.843, 1.992, 6.069], [10.344, 5.91, 5.786], [7.461, 5.685, 8.601], [9.013, 8.357, 6.049], [1.593, 8.544, 7.773], [5.338, 7.787, 13.579], [6.5, 4.325, 5.448], [5.415, 8.668, 9.913], [8.799, 9.682, 13.47], [5.953, 2.95, 6.05], [1.457, 7.901, 9.226], [6.227, 7.852, 12.191], [3.918, 0.04, 8.636], [9.593, 5.319, 10.186], [9.58, 5.783, 11.781], [4.107, 8.925, 9.001], [9.634, 3.344, 5.579], [9.035, 6.769, 6.251], [1.346, 0.962, 8.441], [1.664, 4.258, 11.693], [8.324, 1.438, 12.175], [6.416, 5.857, 5.87], [0.074, 8.423, 9.824], [2.049, 9.017, 6.29], [7.144, 1.568, 9.786], [10.226, 0.905, 8.472], [7.206, 6.659, 9.89], [4.352, 7.884, 7.742], [3.193, 3.701, 6.398], [1.407, 6.292, 9.204], [5.95, 7.331, 10.666], [0.735, 9.336, 5.433], [2.835, 8.428, 9.924], [4.902, 6.098, 10.742], [9.304, 1.963, 7.638], [8.362, 0.866, 10.683], [8.743, 6.346, 7.823], [9.842, 10.011, 7.745], [0.687, 5.514, 12.127], [4.4, 3.028, 5.485], [8.534, 9.718, 10.807], [3.531, 5.275, 6.879], [5.214, 3.485, 10.074], [3.246, 4.494, 11.692], [7.236, 1.981, 5.734], [2.794, 10.474, 6.398], [9.833, 9.723, 6.145], [7.792, 6.409, 5.295], [0.931, 3.181, 14.302], [10.341, 1.978, 14.488], [3.943, 6.858, 6.506], [9.794, 1.195, 9.986], [7.516, 4.09, 8.918], [9.322, 7.407, 11.883], [2.828, 7.73, 5.692], [3.059, 2.506, 7.521], [2.815, 0.906, 7.75], [3.756, 8.152, 13.383], [1.806, 2.714, 19.838], [3.999, 3.018, 17.728], [7.166, 0.677, 15.124], [5.559, 3.484, 15.374], [0.171, 5.318, 23.067], [5.729, 8.603, 17.196], [9.631, 5.371, 15.963], [-0.023, 0.451, 19.482], [1.922, 7.983, 21.962], [7.17, 5.319, 23.067], [0.505, 1.433, 17.765], [1.929, 0.08, 19.752], [7.171, 6.571, 21.483], [8.159, 8.962, 16.966], [8.92, 7.982, 21.965], [5.39, 2.2, 19.923], [7.168, 3.847, 21.679], [5.417, 2.731, 21.969], [0.169, 9.097, 21.679], [8.919, 4.171, 23.494], [7.172, 0.066, 23.073], [7.168, 1.32, 21.491], [3.342, 7.431, 17.905], [0.17, 0.066, 23.073], [5.425, 9.419, 23.494], [1.92, 4.169, 23.497], [0.15, 3.804, 19.047], [9.198, 2.439, 19.791], [7.173, 9.1, 21.676], [0.182, 9.038, 18.45], [7.123, 5.729, 19.555], [7.054, 3.648, 18.327], [5.415, 1.363, 23.445], [10.094, 3.949, 17.216], [1.918, 6.611, 23.435], [0.047, 6.985, 19.284], [5.42, 6.614, 23.437], [3.669, 5.319, 23.065], [6.75, 7.139, 16.071], [3.667, 3.846, 21.677], [8.918, 9.418, 23.497], [8.922, 1.361, 23.445], [2.485, 9.173, 18.333], [9.27, 5.249, 19.542], [9.995, 8.578, 16.331], [1.918, 1.359, 23.448], [7.239, 8.855, 18.77], [5.418, 4.173, 23.491], [3.513, 1.623, 19.302], [7.452, 6.746, 17.964], [5.796, 7.816, 19.858], [1.918, 2.728, 21.972], [0.17, 6.57, 21.482], [3.67, 6.571, 21.482], [1.923, 9.417, 23.492], [5.174, 5.158, 19.346], [8.922, 6.612, 23.439], [8.757, 7.822, 19.883], [-0.051, 6.75, 17.244], [0.17, 1.319, 21.49], [8.794, 7.245, 15.25], [1.927, 7.783, 19.911], [8.918, 2.731, 21.971], [3.41, 6.198, 19.351], [3.667, 1.32, 21.49], [5.423, 7.983, 21.963], [5.231, 5.785, 16.77], [3.672, 0.066, 23.072], [3.675, 9.099, 21.678], [8.453, -0.023, 19.459], [7.256, 1.747, 19.285], [0.17, 3.846, 21.68], [0.394, 4.639, 14.66], [1.899, 8.943, 13.499], [6.544, 0.554, 17.891], [8.65, 0.859, 14.019], [1.994, 2.558, 15.4], [1.93, 0.081, 14.202], [0.65, 9.284, 12.086], [1.668, 9.752, 16.573], [8.27, 7.885, 13.432], [3.934, 0.03, 18.256], [6.067, 8.75, 14.701], [4.385, 0.523, 15.618], [5.844, 6.375, 14.247], [6.92, 4.348, 13.994], [8.448, 5.204, 12.781], [7.891, 2.904, 14.119], [5.857, 10.274, 16.2], [7.627, 5.093, 15.721], [0.997, 0.916, 15.969], [0.871, 8.06, 14.671], [1.529, 5.357, 19.164], [5.49, 4.048, 17.191], [9.846, 0.045, 15.676], [3.95, 2.334, 15.391]]}, "run_times": ["melt and quench of 2 cells with the learned potential PET-MAD, 64 runs (168 atoms): 2,368 to 6,025 s each on 4 vCPUs (AMD EPYC, Intel Xeon).", "r²SCAN relaxation, 128 runs (168 atoms): 86 to 1,017 s each on 16 vCPUs (AMD EPYC, Intel Xeon).", "HSE06 single point, 4 runs (168 atoms): 381 to 480 s each on 16 vCPUs (AMD EPYC)."]}